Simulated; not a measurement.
{"formula": "Fe3SnC", "space_group": "Pm-3m", "property": "orbital make-up of the electronic states", "method": {"name": "r²SCAN, with Löwdin's projections of the states", "program": "our DFT code", "known_error": "In our tests on 61 crystals, our DFT code and VASP agreed within 0.05 eV on a centre and 1 point on a share nine times in ten, but another choice of orbitals often changes a share by 10 to 60% of itself, and typically moves a centre by 0.1 eV, or by 0.3 for an early metal's d and 0.7 for a metal's p."}, "notes": ["Our DFT code projects the states on free atoms' orbitals, made orthogonal by Löwdin's method, and our own script averages over energy, so counts and shares are approximate.", "A shell's centre is the mean energy of the middle 80% of its filled states, over all its element's atoms, and its marks are the means around their 10% and 90% points. Its count includes its share of the bonds, so a formally empty shell has one too.", "Energies are from the Fermi level, and states are counted down to −12 eV, or −17 for Sn 5s, Sn 5p and C 2p. A shell may have gaps between its marks, so its centre is a mean and needn't be a level. Weight in a distant band can pull a mark far out, and the centre too.", "Densities of states are of both spins, and are converged to about 5%, except beside narrow peaks and in dips. Those at the Fermi level are averaged over about 0.1 eV, so beside a steep edge they take in its tail.", "The rest of the states lies in shells that aren't named, such as most elements' outer s, or in no orbital, as between the atoms. Most metals' empty p shells aren't projected on, so their neighbours' counts and shares take in part of that weight.", "These states are calculated without spin–orbit coupling, which would split Sn 5p.", "The remaining notes are on the crystal's structure and ground state.", "r²SCAN puts the magnetic metals Cr, Fe and Co too low in energy beside many of their compounds, so one that has been made can seem unstable, most of all where that element is among its competing phases. r²SCAN puts grey tin, the reference for Sn, about 0.1 eV per atom too far below white tin, the metal (against the real difference in Mehl et al., arXiv:2010.07168). So a metal's formation energy can be about 0.1 eV too high for each Sn atom, as our fit to measured intermetallics also finds, with a wide scatter. That changes its energy above the hull only where elemental Sn is a competing phase.", "r²SCAN can give a metal moments that are too large, or that the real one lacks, and can choose the wrong order."], "caution": "The crystal's structure or ground state is in some doubt; see the notes after the results.", "structure": {"cell": {"a": 3.929}, "sites": [["Fe", "3c", 0, 0.5, 0.5], ["Sn", "1a", 0, 0, 0], ["C", "1b", 0.5, 0.5, 0.5]], "relaxed_in": "r²SCAN", "starting_structure": "a calculated one from the Materials Project"}, "values": {"filled_shells": {"Fe 3d": {"electrons_per_atom": 6.7, "centre_eV": -2.98, "lower_mark_eV": -5.5, "upper_mark_eV": -0.9}, "Sn 5s": {"electrons_per_atom": 1.4, "centre_eV": -9.11, "lower_mark_eV": -10.2, "upper_mark_eV": -4.7}, "Sn 5p": {"electrons_per_atom": 3.0, "centre_eV": -4.5, "lower_mark_eV": -7.4, "upper_mark_eV": -1.8}, "C 2p": {"electrons_per_atom": 3.6, "centre_eV": -5.48, "lower_mark_eV": -7.6, "upper_mark_eV": -2.4}}, "states_at_the_fermi_level_per_eV_per_atom": 0.42, "mean_states_per_eV_per_atom_in_ranges_from_the_fermi_level": {"−1.5 to 0 eV": 0.58, "−0.3 to 0 eV": 0.5, "0 to 0.3 eV": 0.57, "0 to 1.5 eV": 0.85}, "shares_at_the_fermi_level_percent": {"Fe 3d": 84, "C 2p": 4, "Sn 5p": 3, "Sn 5s": 2, "the rest": 6}, "states_at_the_fermi_level_per_eV_per_atom_of_its_element": {"Fe 3d": 0.59, "Sn 5s": 0.036, "Sn 5p": 0.07, "C 2p": 0.089}}, "ground_state": {"method": "r²SCAN", "program": "our DFT code", "energy_above_hull_meV_per_atom": 172, "magnetic_order": "antiferromagnetic"}, "notes_on_the_results": {"notes": ["Within 1.5 eV of the Fermi level the density of states, per eV and atom and averaged over about 0.1 eV, is highest (1.67) at +1.10 eV. It stays above half of that from +0.73 to +1.28 eV. Within 1.5 eV of the Fermi level it is lowest (0.29) at −0.85 eV.", "The remaining notes are on the crystal's structure and ground state.", "In its magnetic order, a distortion strains the crystal by up to 2.7%, which is averaged out in the structure that is given."]}, "run_times": {"this_property": ["Our DFT code, r²SCAN single point with density of states (10 atoms, 8×8×8 k-mesh, 15×15×15 k-mesh for the density of states, spin-polarised): 50 s on 16 vCPUs (AMD EPYC)."]}}